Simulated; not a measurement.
{"formula": "BaErF5", "space_group": "C2/c", "property": "refractive index and optical absorption", "method": {"name": "r²SCAN by independent particles, moved to HSE06's gap, without excitons, local fields, phonons or spin–orbit coupling", "program": "our DFT code", "known_error": "We have no test with 4f electrons held in the core, and in our tests on 54 other crystals with direct gaps over 1.2 eV, it missed the refractive index measured below the gap by 3% on average."}, "notes": ["The 4f electrons of Er are held in the core, so every transition from or to them is missing, and the real crystal can absorb light below these onsets.", "The onsets rest on HSE06's gap, which is too narrow in such halides, and leave out excitons, which lower a real edge and so take back part of that error. In our tests on five, that gap lay from 1.5 eV under the measured edge of absorption to 0.3 above it.", "The remaining notes are on the crystal's structure and ground state.", "Er is calculated as trivalent, with its 4f electrons held in the core, so their moment and levels are left out. Its PAW file is pslibrary's, regenerated with an added f projector that was set by agreement with VASP.", "The gap in r²SCAN is usually too narrow, but the 4f levels that are left out, above all Pr's and Tb's, can really lie inside a wide gap, and make the real one narrower still."], "values": {"refractive_index_at_long_wavelengths": 1.54, "electronic_permittivity": 2.38, "refractive_index_at_589_nm": 1.55, "refractive_index_at_589_nm_by_polarisation": {"at 37° from a": 1.54, "at 40° from c": 1.56, "along b": 1.56}, "birefringence_at_long_wavelengths": 0.016, "birefringence_at_589_nm": 0.017, "abbe_number": 100, "onset_of_direct_absorption_at_1_per_μm_eV": 9.74, "onset_above_band_gap_eV": 0.12, "onset_of_direct_absorption_at_10_per_μm_eV": 10.15, "direct_absorption_at_589_nm_per_μm": 0, "efficiency_of_an_ideal_solar_cell_0.5_μm_thick_by_direct_absorption_percent": 0.0}, "structure": {"cell": {"a": 4.399, "b": 16.045, "c": 5.815, "beta": 92.62}, "sites": [["Ba", "4e", 0, 0.1717, 0.25], ["Er", "4e", 0, 0.4267, 0.25], ["F", "4e", 0, 0.8835, 0.25], ["F", "8f", 0.0116, 0.3175, 0.0131], ["F", "8f", 0.226, 0.4665, 0.5915]], "relaxed_in": "r²SCAN", "starting_structure": "a calculated one from the Alexandria database"}, "ground_state": {"method": "r²SCAN", "program": "our DFT code", "energy_above_hull_meV_per_atom": 6, "magnetic_order_without_4f_moments": "none"}, "notes_on_the_results": {"notes": ["Every transition is moved up by 1.37 eV, which makes the least direct gap 9.63 eV, as in HSE06. That is also its band gap.", "The transition across r²SCAN's least direct gap, at Γ, is allowed: its Kane energy 2|p|²/m is 1.38 eV, as a mean over polarisations.", "Some polarisation reaches 1 per μm at 9.64 eV, and at 9.87 eV all of them do, a spread of 0.23 eV. The first polarisation lies at 15° from a and the last at 27° from c, 76° apart.", "Up to 17 eV, the mean ε₂, smoothed by 0.1 eV, has a peak of 4.3 at 12.6 eV."]}, "run_times": {"this_property": ["Our DFT code, HSE06 single point with band energies (14 atoms, 36 k-points, bands at 7 k-points): 1.7 min on 16 vCPUs (Intel Xeon).", "Our DFT code, r²SCAN single point with independent-particle optics (14 atoms, 80 k-points, 40-point k-mesh for the optics, 129 bands, k·p interpolation between the k-points): 2.2 min on 4 vCPUs (Intel Xeon).", "Our DFT code, r²SCAN single point with independent-particle optics (14 atoms, 80 k-points, 1 k-point for the optics, 56 empty bands): 33 s on 4 vCPUs (Intel Xeon).", "Together these used 39 vCPU-minutes."]}}